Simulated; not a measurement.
{"formula": "Zr3Ni4Ge4", "space_group": "Immm", "property": "plasma frequency and Fermi velocity", "method": {"name": "r²SCAN", "program": "The DFT code and BoltzTraP2 26.3.1", "known_error": "In our tests on 28 metals, its plasma frequencies missed the measured ones by 13% in the median and were mostly too high, most of all in the magnets Fe and FeSn, at 1.7 and 2.6 times the measured."}, "notes": ["BoltzTraP2 interpolated the bands from 1483 irreducible k-points. The sums over the Fermi surface are at 300 K, without spin–orbit coupling. The plasma frequency is Drude's, unscreened. All electrons are taken to have one mean free path λ, which isn't calculated. Correlations that make electrons heavier are left out."], "values": {"plasma_frequency_eV": 1.87, "rms_fermi_velocity_1e5_m_per_s": 2.6, "resistivity_times_mean_free_path_1e-16_ohm_m2": 48.7, "lowest_plasma_frequency_eV": 1.0, "highest_plasma_frequency_eV": 2.36, "resistivity_times_mean_free_path_along_best_axis_1e-16_ohm_m2": 34.4, "resistivity_times_mean_free_path_along_worst_axis_1e-16_ohm_m2": 97.1}, "structure": {"cell": {"a": 3.92, "b": 6.5, "c": 12.926}, "sites": [["Zr", "2a", 0, 0, 0], ["Zr", "4j", 0.5, 0, 0.3719], ["Ni", "8l", 0, 0.3009, 0.3226], ["Ge", "4h", 0, 0.1994, 0.5], ["Ge", "4i", 0, 0, 0.2133]], "relaxed_in": "r²SCAN", "starting_structure": "a calculated one from the Materials Cloud three-dimensional crystals database, as copied in the data set Massive Atomic Diversity"}, "ground_state": {"method": "r²SCAN", "program": "dft", "energy_above_hull_meV_per_atom": 0, "magnetic_order": "none"}, "notes_on_the_results": {"notes": ["The plasma frequency is 2.36 eV along a, 1.97 along b and 1.00 along c, with a root mean square of 1.87.", "The resistivity times λ is 34.4 × 10⁻¹⁶ Ω m² along a, 45.0 along b and 97.1 along c, with a harmonic mean of 48.7."]}, "run_times": {"this_property": ["r²SCAN single point with band energies, 8 runs (11 atoms, 288 k-points): from 7 s (bands at 77 k-points) to 28 s (bands at 741 k-points) on 16 vCPUs, summing to 2.3 min.", "BoltzTraP2, band interpolation and Boltzmann transport, 4 runs (11 atoms): from 3 s (5 bands, 77 irreducible k-points) to 11 s (6 bands, 1,483 irreducible k-points) on 4 vCPUs (Intel Xeon), summing to 21 s.", "Together these used 38 vCPU-minutes."]}}